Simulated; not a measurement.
{"title": "Diffusion of Ga through θ-TaN, by N vacancies", "series": ["Ga in conducting nitrides, on a non-metal's site", "Guests in θ-TaN, on the N site"], "method": "Plane-wave PAW DFT in our DFT code, in a neutral periodic cell of the ideal crystal, of fixed size, at 0 K, with no zero-point energy or spin–orbit coupling. The learned potential PET-OMat-S 1.0 proposed starting structures, and gives none of the values. r²SCAN relaxed them with quicker settings: a 2×2×2 k-mesh, a smearing of 0.2 eV, coarser grids, larger cores for a host's late metals, and plane waves that fade out around 390 eV. r²SCAN's energies are single points at those structures, on a 6×6×6 mesh (interpolated from a coarser one) with that cutoff at 510 eV and a search for lower electronic and magnetic states, and are extrapolated from a smearing of 0.1 eV to none. PBEsol, RPBE and optB86b-vdW gave single points on the coarse mesh, with spin only where r²SCAN has moments and with those structures stretched to each one's own lattice, and take r²SCAN's correction for the mesh. Tantalum has 13 valence electrons.", "search": "The potential found 7 forms and tried 38 paths between them. r²SCAN then made 7 relaxations, screened the saddles that could matter by single points, and made 6 climbing-image elastic bands, from bent starts. No saddle's vibrations were calculated. The search allows one vacancy, within 5.2 Å of the guest, and at most one host atom on a wrong site, so it leaves out clusters of vacancies. This is diffusion through the perfect lattice, while in a real film grain boundaries are often much faster.", "definitions": "The migration barrier is the highest saddle of the lowest path found on which the guest can travel without end, over the defect's lowest form. The pair has to travel as a whole, so the vacancy must also get round the guest, or leave it and come back. A binding energy is positive where the two attract. The activation energies are the highest saddle over the lone guest on its site, with and without the cost of making the vacancy, and hold at low temperature while few guests are paired. But where a vacancy costs less than the binding energy, most guests on these sites are paired in equilibrium, so the one with equilibrium vacancies counts from the pair, and equals the migration barrier. Clusters aren't allowed for. A guest that prefers another sort of site has to pay that difference too. A removed host atom goes to a reservoir at either of two limits. Each is where the host meets that pure element (body-centred cubic Ta; N₂ gas) or, if that comes first, where the other element's vacancies cost nothing. Each method has its own limits, which are named as in r²SCAN. These are outer bounds, which ignore antisites, the host's other compounds and any that the guest would form. A relaxation volume is by how much the defect would swell the crystal at a fixed shape (which the bulk modulus also assumes), and directions are on the conventional cell's three axes.", "known_errors": "Against measurements, the main method's activation energies with equilibrium vacancies, taken at a pure element's chemical potential or midway between the two and not at these records' narrower limits, were 51% off on average (2.25 eV, and at worst 101% too high, for Mo in MoSi₂) for 10 cases in TiC, ZrC, NbC, NiAl, MoSi₂, TiSi₂, CoSi₂ and TiN, and 9 were too high. That misses our mark for the values. The other functionals erred alike. The cell's size and the search's limits explain a part. The rest, which wasn't tested, is probably that real samples are off stoichiometry, and diffuse by clusters of defects or along boundaries. So diffusion in a real film may be many decades faster. The barrier wasn't checked apart from the other terms. In tests, a final mesh 1.6 times as dense moved 9 barriers by 0.01 eV on average (0.4% of their size, and 0.03 eV at most), and 21 vacancies' formation energies by 0.03 eV on average (1.4% of their size, and 0.13 eV at most). Cells of twice the size moved 14 barriers by 0.09 eV on average (3.0% of their size, and 0.39 eV at most), and 12 vacancies' formation energies by 0.07 eV on average (2.3% of their size, and 0.29 eV at most). VASP in our DFT code's place moved 7 barriers by 0.01 eV on average (0.3% of their size, and 0.02 eV at most), and 4 vacancies' formation energies by 0.01 eV on average (0.3% of their size, and 0.02 eV at most). The search can miss a lower path or form. Of 53 routes that a test searched again, twice as hard and with other potentials, 4 ended with a saddle or a resting form over 0.1 eV lower, and 2 with one that much higher, by up to 23% of the barrier. Binding energies are less sure in proportion. The denser mesh moved 7 of them by 0.03 eV on average (9% of their size, and 0.06 eV at most), and the larger cells moved 10 by 0.04 eV (10%, and 0.14 eV at most).", "doubts": ["Some of these results are doubtful; see the notes after them."], "host": {"name": "θ-TaN", "structure": "WC type", "space_group": "P-6m2 (187)", "r²SCAN lattice constants, Å": [2.936, 2.936, 2.885], "r²SCAN bulk modulus, GPa": 357, "supercell": "128 sites, at least 11.54 Å from their images", "formation energy, eV per atom": {"r²SCAN": -1.33, "PBEsol": -1.33, "RPBE": -0.94, "optB86b-vdW": -1.33}, "r²SCAN mean Bader charges, e": {"Ta": 1.66, "N": -1.66}, "r²SCAN chemical potentials, in eV from the pure elements'": {"Ta-rich": {"Ta": 0.0, "N": -2.65}, "N-rich": {"Ta": -2.65, "N": 0.0}}}, "values": {"migration barrier, eV": {"r²SCAN": 4.27, "PBEsol": 3.79, "RPBE": 3.76, "optB86b-vdW": 3.82}, "vacancy's formation energy, eV": {"against pure N": {"r²SCAN": 5.17, "PBEsol": 5.04, "RPBE": 4.18, "optB86b-vdW": 5.05}, "Ta-rich": {"r²SCAN": 2.52, "PBEsol": 2.37, "RPBE": 2.29, "optB86b-vdW": 2.38}, "N-rich": {"r²SCAN": 5.17, "PBEsol": 5.04, "RPBE": 4.18, "optB86b-vdW": 5.05}}, "activation energy with equilibrium vacancies, eV": {"Ta-rich": {"r²SCAN": 5.91, "PBEsol": 5.39, "RPBE": 5.27, "optB86b-vdW": 5.42}, "N-rich": {"r²SCAN": 8.56, "PBEsol": 8.06, "RPBE": 7.16, "optB86b-vdW": 8.09}}, "binding energy of the lowest pair, eV": {"r²SCAN": 0.88, "PBEsol": 0.77, "RPBE": 0.78, "optB86b-vdW": 0.78}, "activation energy at a fixed concentration of vacancies, eV": {"r²SCAN": 3.39, "PBEsol": 3.02, "RPBE": 2.98, "optB86b-vdW": 3.04}, "r²SCAN binding energy of a pair 5.09 Å apart, partly with the quicker settings, eV": 0.46, "the path's highest hop that moves the guest": {"in which": "the guest moves 2.79 Å", "its top over the lowest pair, eV": {"r²SCAN": 2.37, "PBEsol": 2.25, "RPBE": 2.24, "optB86b-vdW": 2.26}}, "directions": "That barrier is for travel within the (0 0 1) plane or any equivalent. A vacancy that goes further than 5.2 Å from the guest wasn't tried, and might open more directions at that barrier.", "migration barrier in all three dimensions (an upper bound), eV": {"PBEsol": 6.03, "RPBE": 5.49, "optB86b-vdW": 5.91}}, "rates": {"about": "Each is log₁₀ of a rate in s⁻¹, as ν exp(−E/kT) with that functional's energy. ν is 13 THz, the frequency in a sine-shaped well of the limiting hop's r²SCAN height, length and mass. That leaves out the entropy and the number of equivalent hops, which can add two or more decades, and an error of 0.1 eV is 0.75 decades at 400 °C.", "one pair's passages over the highest saddle": {"100 °C": {"r²SCAN": -44.6, "PBEsol": -38.0, "RPBE": -37.6, "optB86b-vdW": -38.5}, "400 °C": {"r²SCAN": -18.9, "PBEsol": -15.2, "RPBE": -15.0, "optB86b-vdW": -15.5}, "800 °C": {"r²SCAN": -6.9, "PBEsol": -4.7, "RPBE": -4.5, "optB86b-vdW": -4.8}}}, "the lowest form, in r²SCAN": {"form": "The guest is on a site of N, 0.08 Å from its centre. Empty site: N (2.9 Å from the guest).", "guest's nearest atoms' distances, Å": {"Ta": [2.34, 2.34, 2.36, 2.36, 2.38, 2.38], "N": [2.94, 2.95, 2.95, 2.95, 3.0, 3.01]}, "guest's Bader charge, e": -0.92, "guest's Bader volume, Å³": 13.4, "guest's moment, μB": 0.0, "relaxation volume, Å³": 13.3, "atoms around the guest (x y z from it, Å)": "Ta -0.05 -1.74 1.56; Ta -0.05 -1.74 -1.56; Ta 1.53 0.96 -1.52; Ta 1.53 0.96 1.52; Ta -1.57 0.96 -1.51; Ta -1.57 0.96 1.51; N -1.50 -2.52 0.00; N -0.03 0.07 -2.95; N -0.03 0.07 2.95; N 2.95 0.08 0.00; N -3.00 0.08 0.00; N 1.47 2.63 0.00; N -1.53 2.63 0.00"}, "the highest saddle, in r²SCAN": {"on a hop in which": "an atom of N moves 2.94 Å", "that atom's nearest atoms' distances, Å": {"Ta": [2.05, 2.05, 2.32, 2.32, 2.32, 2.32], "N": [2.21]}, "guest's nearest atoms' distances, Å": {"Ta": [2.32, 2.32, 2.38, 2.38, 2.38, 2.38], "N": [2.96, 2.96, 2.98, 2.98]}, "guest's Bader charge, e": -0.89, "guest's Bader volume, Å³": 13.5, "guest's moment, μB": 0.04, "relaxation volume, Å³": 15.1, "atoms around the guest (x y z from it, Å)": "Ta 0.00 -1.72 -1.55; Ta 0.00 -1.72 1.55; Ta 1.55 0.98 1.52; Ta -1.55 0.98 1.52; Ta 1.55 0.98 -1.52; Ta -1.55 0.98 -1.52; N 0.00 0.10 2.96; N 0.00 0.10 -2.96; N 2.98 0.10 0.00; N -2.98 0.10 0.00; N 1.50 2.65 0.00; N -1.50 2.65 0.00; N 0.00 -3.05 0.00"}, "path": {"about": "Energies here are r²SCAN's with the quicker settings, over form A, which is the lowest with the final ones. These hops can be repeated without end, and each round advances the guest by 2.54 Å along [1 -1 0] on average.", "forms": {"A": {"energy, eV": 0.0, "form": "The guest is on a site of N, 0.08 Å from its centre. Empty site: N (2.9 Å from the guest)."}}, "hops": [{"from": "A", "to": "A", "in which": "an atom of N moves 2.94 Å", "top, eV": 4.21}, {"from": "A", "to": "A", "in which": "an atom of N moves 3.01 Å", "top, eV": 4.02}, {"from": "A", "to": "A", "in which": "the guest moves 2.79 Å", "top, eV": 2.32}]}, "notes_on_the_results": {"doubts": ["In r²SCAN the guest and a vacancy on the N sites still attract by 0.46 eV when 5.09 Å apart. If that comes from the cell's size, that site's solution, binding and activation energies are off by up to as much."]}, "run_times": ["r²SCAN relaxation of the perfect supercell, in our DFT code (128 atoms): 56 s on 16 vCPUs (AMD EPYC).", "r²SCAN single points at the full cutoff, on the fine mesh with a search for lower electronic states, and on the coarse mesh, in our DFT code, 2 runs (127 to 128 atoms): 532 to 615 s each on 16 vCPUs (AMD EPYC).", "single points in PBEsol, RPBE, optB86b-vdW, in our DFT code, 2 runs (127 to 128 atoms): 117 to 130 s each on 8 vCPUs (AMD EPYC).", "relaxations of a reference crystal or molecule in each functional, in our DFT code, 8 runs (1 to 8 atoms): 5 to 79 s each on 8 vCPUs (AMD EPYC).", "a search for forms and paths with the learned potential PET-OMat-S 1.0, which only proposes structures (127 atoms): 613 s on 8 vCPUs (AMD EPYC).", "a stretch of the search for the lowest path, which is many r²SCAN relaxations and elastic bands, in our DFT code (127 atoms): 125 s on one H100.", "r²SCAN single points at the full cutoff, on the fine mesh with a search for lower electronic states, and on the coarse mesh, in our DFT code, 7 runs (127 to 128 atoms): 37 to 83 s each on one H100.", "single points in PBEsol, RPBE, optB86b-vdW, in our DFT code, 2 runs (127 to 128 atoms): 19 to 108 s each on one H100.", "a search for single sites' forms with the learned potential PET-OMat-S 1.0, which only proposes structures, 2 runs (127 to 128 atoms): 50 to 379 s each on 4 vCPUs (AMD EPYC, Intel Xeon).", "r²SCAN relaxations of one site, in our DFT code, 2 runs (127 to 128 atoms): 54 to 98 s each on 8 vCPUs (AMD EPYC, Intel Xeon 6975P-C)."]}